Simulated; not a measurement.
{"formula": "TaWTe4", "space_group": "Pmn2_1", "property": "electric field gradients and quadrupole couplings", "method": {"name": "r²SCAN+rVV10", "program": "dft", "known_error": "In our tests on 74 crystals, 83 quadrupole couplings of various elements lay typically 10% from the measured ones, and within 25% four times in five, though small ones can be far off."}, "notes": ["The gradients are for atoms at rest. Vzz is the tensor's principal value of largest size. A coupling is the size of eQVzz/h, for the isotope's tabulated quadrupole moment Q (Stone, IAEA, INDC(NDS)-0833, 2021). A site's number counts its element's sites in the structure's order.", "Spin–orbit coupling is left out, which can move the gradients at and beside Ta, W and Te. In our tests it moved some heavy elements' by next to nothing, and Bi's in Bi₂Se₃ by over half.", "At W, Te1, Te2, Te3 and Te4, a coarser mesh of k-points may change the gradient by up to a quarter, or by 0.04 × 10²¹ V/m² where it is small.", "We haven't compared a gradient at W with measurement, so the known error doesn't cover it."], "caution": "Some of these results are doubtful; see the notes after them.", "values": {"sites": {"Ta": {"Vzz_1e21_V_per_m2": -10.9, "asymmetry": 0.31, "Vzz_axis": "at 42° to its shortest bond (to Te)", "isotope": "181Ta", "quadrupole_coupling_size_MHz": 833, "highest_NQR_line_MHz": 177}, "W": {"Vzz_1e21_V_per_m2": -16.2, "asymmetry": 0.94}, "Te1": {"Vzz_1e21_V_per_m2": 11.0, "asymmetry": 0.69}, "Te2": {"Vzz_1e21_V_per_m2": 14.7, "asymmetry": 0.81}, "Te3": {"Vzz_1e21_V_per_m2": 20.3, "asymmetry": 0.68}, "Te4": {"Vzz_1e21_V_per_m2": -7.03, "asymmetry": 0.16}}}, "structure": {"cell": {"a": 3.54, "b": 6.484, "c": 13.645}, "sites": [["Ta", "2a", 0, 0.0615, 0], ["W", "2a", 0, 0.5813, 0.4868], ["Te", "2a", 0, 0.193, 0.3905], ["Te", "2a", 0, 0.3256, 0.8417], ["Te", "2a", 0, 0.6623, 0.0961], ["Te", "2a", 0, 0.8358, 0.6471]], "relaxed_in": "r²SCAN+rVV10", "starting_structure": "a calculated one, made by putting other elements into a structure from the Materials Project or the Crystallography Open Database and relaxing it with the learned potential PET-OMat"}, "ground_state": {"method": "r²SCAN+rVV10", "program": "dft", "energy_above_hull_meV_per_atom": 9, "magnetic_order": "none"}, "notes_on_the_results": {"notes": ["By Löwdin's projections, Ta's d orbitals hold 4.16 electrons, and dxy + dx²−y² − (dxz + dyz)/2 − dz² is −0.04, with z along the axis of Vzz. These counts move charge from anions to cations, so they compare only between sites with like neighbours, and to about 0.03 electron. A positive imbalance makes Vzz more positive, but uneven p orbitals, which aren't counted, often outweigh it.", "Where the asymmetry is near 1, Vzz's sign and axis say little."]}, "run_times": {"this_property": ["r²SCAN+rVV10 single point with electric field gradients, 2 runs (12 atoms): 35 s (288 k-points) and 42 s (600 k-points) on 16 vCPUs (Intel Xeon).", "r²SCAN+rVV10 single point (12 atoms, 288 k-points): 19 s on 16 vCPUs (AMD EPYC).", "Together these used 26 vCPU-minutes."]}}